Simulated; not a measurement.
{"series": "A molecule breaks one of a surface atom's bonds (the etchant: HF; the proton's relay: a group of the surface; the surface: amorphous Si₃N₄ with 4.3 NH₂ and 4.3 NH per nm²; the site: 2; the atom's end groups: F; the atom's bonds to the solid: 3; the kind of bond: one to the solid)", "what_changes": "the bond", "about": "These values are gathered from the members' own records, and the series may have further members that aren't given here. A pair of members is compared in the methods that have both. The methods disagree on it if two put it in opposite orders, each by more than any stated margin, and it's otherwise too close to tell if one is within that margin. Signs are counted likewise. A percentage is null where the mean size is within the margin. Agreement between methods doesn't show that they're right.", "quantities": [{"quantity": "the adsorption energy, in eV", "methods_and_checks": ["Plane-wave PAW DFT on slabs in VASP 6.6.1, with no zero-point terms. A learned potential proposed the structures, r²SCAN+rVV10 converged them, and any other method is a single point on those. Where 17 saddles from the same search were set against experiments, mostly for small molecules on silicon and metals, r²SCAN+rVV10's energy from the gas was off by 0.38 eV on average (70% of their mean size), and too low in 16. Against seven measured activation energies of eliminations from silanes, halodisilanes and germanes in the gas, r²SCAN+rVV10 with zero-point terms was off by 0.18 eV on average (8%), and missed our mark on the changes between like reactions (0.28 eV off, or about 100% of their mean size). On those molecules ωB97M-V (7%) and CCSD(T) (5%) met our marks. The highest step of one atom's removal didn't predict the measured activation energies of eight whole etches of Si and SiO₂, and missed our mark. Three of those, all by halogens or their atoms, had a stage for which no path to a stable product was found, and the other five were off by 0.8 eV on average (about 80%). These checks, and any counts of repeated searches, are from calculations in our DFT code, another code. The quickest 26 of 28 steps that were searched afresh in both codes had the same sort of outcome, though in one a search found only a part of the path. Their r²SCAN+rVV10 barriers and other energies differed by a mean 0.018 eV (under 2%), and by at most 0.05 eV but for two reaction energies (0.13 and 0.28 eV), whose searches probably found different products. The other 2 weren't compared. RPBE has no dispersion term, so can put a state that dispersion binds, as it does a large adsorbed molecule, far too high. The methods' agreement is therefore also counted without it."], "members": [{"member": "to *N (a back bond)", "note": "Its own record lists a doubt.", "r²SCAN+rVV10": -0.73, "HSE06-D3(BJ)": -0.64, "rev-vdW-DF2": -0.67, "RPBE": -0.34}, {"member": "to *NH (a back bond)", "note": "Its own record lists a doubt. Its path starts with one bond already parted, for which no saddle was located. Its path starts after some of the surface's atoms have changed their bonds, whose barrier wasn't calculated.", "r²SCAN+rVV10": -0.73, "HSE06-D3(BJ)": -0.65, "rev-vdW-DF2": -0.66, "RPBE": -0.33}], "agreement": {"margin": 0.03, "all methods but RPBE": {"on_each_member's_sign": {"agree": 2, "disagree": 0}, "on_each_pair's_order": {"agree": 0, "disagree": 0, "too_close_to_tell": 1}}, "all methods": {"on_each_member's_sign": {"agree": 2, "disagree": 0}, "on_each_pair's_order": {"agree": 0, "disagree": 0, "too_close_to_tell": 1}}, "HSE06-D3(BJ) against r²SCAN+rVV10": {"on_each_member's_sign": {"agree": 2, "disagree": 0}, "on_each_pair's_order": {"agree": 0, "disagree": 0, "too_close_to_tell": 1}, "mean_difference": 0.085, "mean_absolute_difference_as_percent_of_the_mean_size": 11.6, "mean_absolute_difference_in_changes_between_members_as_percent_of_their_mean_size": null}, "rev-vdW-DF2 against r²SCAN+rVV10": {"on_each_member's_sign": {"agree": 2, "disagree": 0}, "on_each_pair's_order": {"agree": 0, "disagree": 0, "too_close_to_tell": 1}, "mean_difference": 0.065, "mean_absolute_difference_as_percent_of_the_mean_size": 8.9, "mean_absolute_difference_in_changes_between_members_as_percent_of_their_mean_size": null}, "RPBE against r²SCAN+rVV10": {"on_each_member's_sign": {"agree": 2, "disagree": 0}, "on_each_pair's_order": {"agree": 0, "disagree": 0, "too_close_to_tell": 1}, "mean_difference": 0.395, "mean_absolute_difference_as_percent_of_the_mean_size": 54.1, "mean_absolute_difference_in_changes_between_members_as_percent_of_their_mean_size": null}}}]}